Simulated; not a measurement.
{"formula": "LiSi", "space_group": "I4_1/a", "property": "Seebeck coefficient against doping and temperature", "of": {"carriers": "holes"}, "method": {"name": "Boltzmann equation at a constant relaxation time, on r²SCAN's bands with spin–orbit coupling", "program": "The DFT code and BoltzTraP2 26.3.1", "known_error": "In our tests on six undoped semimetals at 300 K, it had the wrong sign in four, and missed the measured coefficients by 9 to 177 μV/K. In later tests with the DFT code on ScAs and WSi₂, whose bands overlap by over 1 eV, it had the right signs, and missed their small coefficients by up to 7 μV/K. In our tests on 18 doped crystals with gaps under 1 eV in r²SCAN, it missed 76 measured coefficients by 24 μV/K in the median, and nine in ten by under 100."}, "notes": ["BoltzTraP2 interpolated the bands from 403 k-points that symmetry leaves distinct, and misses further points near the edges by about 4 meV.", "Each mass is that of one parabolic band with as many holes and the same conductivity or Seebeck coefficient. Those are of the holes alone, and count the undoped crystal's own among them.", "The values without an axis are for grains of all orientations side by side.", "While one sign of carrier conducts, the coefficient depends on how the relaxation time changes with energy, and not on its length. The second set of values has scattering in proportion to the density of states, which in doped crystals missed measurements by more, nearly always falling short, and sometimes had the wrong sign.", "Doping only moves the Fermi level in the static crystal's bands, which is crude at 10²¹ per cm³. Phonon drag and polarons are left out, and whether the crystal can be so doped or so heated isn't calculated."], "caution": "Some of these results are doubtful; see the notes after them.", "structure": {"origin_choice": 2, "cell": {"a": 9.312, "c": 5.741}, "sites": [["Li", "16f", 0.0806, 0.1147, 0.446], ["Si", "16f", 0.1109, 0.0466, 0.9052]], "relaxed_in": "r²SCAN", "starting_structure": "a measured one from the Crystallography Open Database"}, "values": {"net_doping_per_cm3": [1e+18, 1e+19, 1e+20, 1e+21], "seebeck_coefficient_microvolt_per_K": {"300 K": [-34, 116, 112, 37], "600 K": [-33, 10, 160, 74], "900 K": [-25, -10, 107, 104]}, "seebeck_coefficient_with_scattering_by_density_of_states_microvolt_per_K": {"300 K": [58, 59, 26, 0], "600 K": [23, 32, 54, 16], "900 K": [16, 20, 49, 30]}, "seebeck_coefficient_by_axis_microvolt_per_K": {"a": {"300 K": [-60, 107, 109, 36], "600 K": [-54, -12, 152, 74], "900 K": [-40, -26, 93, 105]}, "c": {"300 K": [31, 135, 118, 38], "600 K": [19, 62, 174, 73], "900 K": [10, 25, 133, 100]}}, "conductivity_over_relaxation_time_1e18_per_ohm_m_s": {"300 K": [0.71, 0.98, 6.5, 51], "600 K": [3.2, 3.2, 6.7, 50], "900 K": [7.8, 7.8, 9.3, 48]}, "conductivity_over_relaxation_time_by_axis_1e18_per_ohm_m_s": {"a": {"300 K": [0.77, 1.0, 6.5, 48], "600 K": [3.4, 3.4, 6.6, 47], "900 K": [8.2, 8.1, 9.3, 46]}, "c": {"300 K": [0.59, 0.94, 6.5, 57], "600 K": [2.7, 2.8, 6.9, 56], "900 K": [7.2, 7.2, 9.3, 52]}}, "undoped_seebeck_coefficient_microvolt_per_K": {"300 K": -60, "600 K": -38, "900 K": -26}, "undoped_seebeck_coefficient_with_scattering_by_density_of_states_microvolt_per_K": {"300 K": 54, "600 K": 22, "900 K": 16}, "undoped_seebeck_coefficient_by_axis_microvolt_per_K": {"a": {"300 K": -85, "600 K": -59, "900 K": -41}, "c": {"300 K": 8, "600 K": 13, "900 K": 8}}, "undoped_conductivity_over_relaxation_time_1e18_per_ohm_m_s": {"300 K": 0.71, "600 K": 3.2, "900 K": 7.8}, "undoped_conductivity_over_relaxation_time_by_axis_1e18_per_ohm_m_s": {"a": {"300 K": 0.78, "600 K": 3.5, "900 K": 8.2}, "c": {"300 K": 0.58, "600 K": 2.7, "900 K": 7.2}}, "undoped_carriers_of_each_sign_per_cm3": {"300 K": 4.1e+18, "600 K": 2.3e+19, "900 K": 6.4e+19}, "fermi_level_below_the_valence_band_top_eV": {"300 K": [0.01, 0.05, 0.16, 0.4], "600 K": [0.03, 0.04, 0.13, 0.39], "900 K": [0.03, 0.04, 0.1, 0.37]}, "conductivity_mass_in_electron_masses": {"300 K": [0.33, 0.35, 0.43, 0.55], "600 K": [0.42, 0.42, 0.45, 0.56], "900 K": [0.48, 0.48, 0.49, 0.59]}, "seebeck_mass_in_electron_masses": {"300 K": [0.34, 0.4, 0.89, 1.2], "600 K": [0.74, 0.76, 0.92, 1.3], "900 K": [0.97, 0.98, 1.0, 1.3]}, "highest_power_factor_over_relaxation_time_1e10_W_per_m_K2_s": {"300 K": 9.2, "600 K": 27, "900 K": 51}, "doping_at_that_power_factor_per_cm3": {"300 K": 2e+20, "600 K": 1e+21, "900 K": 1e+21}, "seebeck_coefficient_at_that_power_factor_microvolt_per_K": {"300 K": 89, "600 K": 74, "900 K": 104}, "with_a_coefficient_of_at_least_100_microvolt_per_K": {"highest_power_factor_over_relaxation_time_1e10_W_per_m_K2_s": {"300 K": 9.0, "600 K": 26}, "doping_at_that_power_factor_per_cm3": {"300 K": 1e+20, "600 K": 4e+20}, "seebeck_coefficient_at_that_power_factor_microvolt_per_K": {"300 K": 101, "600 K": 108}}, "gap_of_these_bands_eV": 0.03}, "ground_state": {"method": "r²SCAN", "program": "dft", "energy_above_hull_meV_per_atom": 0, "magnetic_order": "none"}, "notes_on_the_results": {"notes": ["The undoped crystal's own electrons and holes change the coefficient by 10 μV/K or more up to 10¹⁹ per cm³ at 300 K, up to 10²⁰ at 600 K and up to 10²⁰ at 900 K, and the second set's often at heavier doping and lower temperature too. Those values, of which some even have their sign reversed, hang on the gap, and on giving electrons and holes the same relaxation time. r²SCAN usually makes a gap too narrow. HSE06 gives these bands a gap of 0.23 eV.", "The bands have a gap of 0.03 eV, against a gap or overlap of under 0.05 eV without spin–orbit coupling. A narrow gap or an overlap can change much with the method, and these results with it.", "Within 0.3 eV of their top, the valence bands have maxima at Γ (one valley).", "If the real crystal has a gap, even HSE06 may leave it too narrow or closed, since the structure was relaxed without one, which can move the bonds that set it.", "The undoped values hang on the gap, and the coefficient above all on the assumption that electrons and holes have the same relaxation time. At 300, 600 and 900 K the two sets disagree even in its sign, so the bands alone don't settle it.", "The highest power factor is sought among the dopings of 10¹⁷ to 10²¹ per cm³ that give the coefficient the carriers' own sign, and leave the Fermi level within 0.5 eV of the gap. At 600 and 900 K it is still rising at one of those limits. At 300 and 600 K its coefficient is under 100 μV/K in size, so the carriers' own conduction of heat would leave a poor thermoelectric.", "The remaining notes are on the crystal's structure and ground state.", "The ground state's bands, in r²SCAN, touch or overlap only slightly, and that functional can close a real gap."]}, "run_times": {"this_property": ["r²SCAN+SOC single point with band energies, 3 runs (16 atoms, 96 k-points): from 9 s (bands at 28 k-points) to 27 s (bands at 260 k-points) on 16 vCPUs (AMD EPYC), summing to 57 s.", "BoltzTraP2, band interpolation and Boltzmann transport (16 atoms, 7 bands, 403 irreducible k-points): 3 s on 4 vCPUs (AMD EPYC).", "BoltzTraP2, band interpolation and search for valleys (16 atoms, 7 bands, 403 irreducible k-points): 3 s on 4 vCPUs (AMD EPYC).", "Together these used 16 vCPU-minutes."]}}